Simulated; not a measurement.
{"formula": "Ba2In3Bi4", "space_group": "Cmce", "property": "Bader charges", "method": {"name": "r²SCAN+rVV10, with Bader's analysis of the density", "program": "our DFT code", "known_error": "In our tests on over 100 crystals, our DFT code's and VASP's mean charges of an element differed by 0.01 e in the median, and by about 0.3 e at most, in perchlorates, where our DFT code's match a calculation with all the electrons."}, "notes": ["Sites are numbered by element in the order of the structure's list, and are given only where an element's atoms differ by 0.05 e or more.", "A Bader charge is not an oxidation state: in a salt it's usually smaller, and in an alloy it also counts how the atoms share the space.", "Our own script averages the atoms' charges, and gives any maximum of the density on a bond between two like atoms of a non-metal or metalloid to those atoms.", "Electrons between the atoms, as in an electride, count as an atom's unless the density has a maximum there.", "The values leave out spin–orbit coupling."], "values": {"mean_charges_e": {"Ba": 1.26, "In": 0.13, "Bi": -0.73}, "charges_of_unlike_sites_e": {"Bi1": -0.7, "Bi2": -0.75}, "mean_basin_volumes_Å3": {"Ba": 29.8, "In": 27.3, "Bi": 39.6}}, "structure": {"cell": {"a": 7.387, "b": 17.574, "c": 9.24}, "sites": [["Ba", "8f", 0, 0.1153, 0.4247], ["In", "4a", 0, 0, 0], ["In", "8e", 0.25, 0.2808, 0.25], ["Bi", "8e", 0.25, 0.4524, 0.25], ["Bi", "8f", 0, 0.1857, 0.05]], "relaxed_in": "r²SCAN+rVV10", "starting_structure": "a calculated one from the Alexandria database"}, "ground_state": {"method": "r²SCAN+rVV10", "program": "our DFT code", "energy_above_hull_meV_per_atom": 24, "magnetic_order": "none"}, "run_times": {"this_property": ["Our DFT code, r²SCAN+rVV10 single point with Bader charges (18 atoms, 160 k-points): 18 s on 16 vCPUs (AMD EPYC)."]}}